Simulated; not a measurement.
{"series": "Ir(cyclo[CCH2CH2CHCHCH2CH2CH])(MeCp)* → Ir(MeCp)* + cyclo[CCH2CH2CHCHCH2CH2CH]* (MeCp is methylcyclopentadienyl, C6H7) on Ir(111)", "what_changes": "the layer that covers the face", "about": "These values are gathered from the members' own records, and the series may have further members that aren't given here. A pair of members is compared in the methods that have both. The methods disagree on it if two put it in opposite orders, each by more than any stated margin, and it's otherwise too close to tell if one is within that margin. Signs are counted likewise. A percentage is null where the mean size is within the margin. Agreement between methods doesn't show that they're right.", "quantities": [{"quantity": "the top above the reactants, in eV", "methods_and_checks": ["Plane-wave PAW DFT. rev-vdW-DF2 made the structures and vibrations, from starts that learned potentials proposed, and r²SCAN+rVV10, optB88-vdW and RPBE are single points on those structures. optB88-vdW is close kin to rev-vdW-DF2, so their agreement shows little. RPBE has no dispersion, so it binds large fragments too weakly, to the slab and to each other. A star marks what is adsorbed. Energies are electronic, with no zero-point energy unless they say so. PET-MAD ran with D3 dispersion. A covered cell keeps its whole layer, and no barrier to getting through that is counted. Against 15 barriers of small molecules on Ru, Rh, Ir and NiAl, derived from measurements (three are those of functionals that match molecular beams, one of them RPBE), the mean absolute error was 0.41 eV (46% of the mean size) in rev-vdW-DF2, 0.50 (55%) in r²SCAN+rVV10, 0.35 (39%) in optB88-vdW and 0.16 (18%) in RPBE. On average rev-vdW-DF2 put the 7 from the gas 0.56 eV (77%) too low, the 5 splittings on the surface 0.29 eV (31%) too low and the 3 recombinations 0.28 eV (22%) too high. In rev-vdW-DF2, 29 differences between them of over 0.2 eV (0.87 on average) were 58% off, and 86% had the right sign. So rev-vdW-DF2 missed our pass mark (0.2 eV and 25%, with differences under 50% off and 85% right in sign). RPBE met it. Trends between faces are barely tested. No measured case had a halogen, a precursor or a large ligand, or was on Mo or a silicide. That check is of clean faces. Among spectators only two values were checked, water's binding among O on Ru and CO's barrier to burning among O on Rh (with 0.44 of a layer, against the measured 0.5), and the mean absolute error was 0.18 eV (20% of the mean size) in rev-vdW-DF2, 0.33 (37%) in r²SCAN+rVV10, 0.18 (21%) in optB88-vdW and 0.27 (30%) in RPBE. These are too few for a pass."], "members": [{"member": "none", "note": "On the lowest proposed path DFT couldn't converge this step's saddle, so the barrier is only an estimate, which may be too high or too low.", "rev-vdW-DF2": 1.78, "r²SCAN+rVV10": 1.84, "optB88-vdW": 1.72, "RPBE": 1.53}, {"member": "N*, 6 in the cell, or 3.7 a nm²", "note": "Its own record lists doubts.", "rev-vdW-DF2": 1.9, "r²SCAN+rVV10": 1.98, "optB88-vdW": 1.86, "RPBE": 1.8}, {"member": "O*, 8 in the cell, or 5.0 a nm²", "note": "On the lowest proposed path DFT couldn't converge this step's saddle, so the barrier is only an estimate, which may be too high or too low. Its own record lists doubts.", "rev-vdW-DF2": 2.07, "r²SCAN+rVV10": 2.1, "optB88-vdW": 2.04, "RPBE": 2.07}], "agreement": {"margin": 0.05, "all methods but RPBE": {"on_each_member's_sign": {"agree": 3, "disagree": 0}, "on_each_pair's_order": {"agree": 3, "disagree": 0}}, "all methods": {"on_each_member's_sign": {"agree": 3, "disagree": 0}, "on_each_pair's_order": {"agree": 3, "disagree": 0}}, "r²SCAN+rVV10 against rev-vdW-DF2": {"on_each_member's_sign": {"agree": 3, "disagree": 0}, "on_each_pair's_order": {"agree": 3, "disagree": 0}, "mean_difference": 0.0567, "mean_absolute_difference_as_percent_of_the_mean_size": 3.0, "mean_absolute_difference_in_changes_between_members_as_percent_of_their_mean_size": 17.2}, "optB88-vdW against rev-vdW-DF2": {"on_each_member's_sign": {"agree": 3, "disagree": 0}, "on_each_pair's_order": {"agree": 3, "disagree": 0}, "mean_difference": -0.0433, "mean_absolute_difference_as_percent_of_the_mean_size": 2.3, "mean_absolute_difference_in_changes_between_members_as_percent_of_their_mean_size": 10.3}, "RPBE against rev-vdW-DF2": {"on_each_member's_sign": {"agree": 3, "disagree": 0}, "on_each_pair's_order": {"agree": 3, "disagree": 0}, "mean_difference": -0.117, "mean_absolute_difference_as_percent_of_the_mean_size": 6.1, "mean_absolute_difference_in_changes_between_members_as_percent_of_their_mean_size": 86.2}}}]}